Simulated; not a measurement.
{"formula": "Ca5CdSe6", "space_group": "C2/m", "property": "refractive index and optical absorption", "method": {"name": "r²SCAN+rVV10 by independent particles, moved to HSE06's gap, without excitons, local fields, phonons or spin–orbit coupling", "program": "dft", "known_error": "In our tests on 54 crystals with direct gaps over 1.2 eV, it missed the refractive index measured below the gap by 3% on average, while Abbe numbers were about a quarter too high, and absorption near the edge was often only half the measured."}, "notes": ["The onsets share the error of HSE06's gap. In our tests on 150 semiconductors to which it gave 1 to 4 eV, HSE06 missed the measured gap by 0.3 eV on average, and was up to about 1 eV too narrow in ionic ones.", "The remaining notes are on the crystal's structure and ground state.", "The gap in r²SCAN+rVV10 is typically 20 to 30% too narrow, by our tests."], "caution": "Some of these results are doubtful; see the notes after them.", "structure": {"cell": {"a": 7.189, "b": 12.454, "c": 7.188, "beta": 109.45}, "sites": [["Ca", "2a", 0, 0, 0], ["Ca", "4g", 0, 0.3335, 0], ["Ca", "4h", 0, 0.1668, 0.5], ["Cd", "2d", 0, 0.5, 0.5], ["Se", "4i", 0.254, 0, 0.7461], ["Se", "8j", 0.2466, 0.3358, 0.7473]], "relaxed_in": "r²SCAN+rVV10", "starting_structure": "a calculated one from the Alexandria database"}, "values": {"refractive_index_at_long_wavelengths": 2.36, "electronic_permittivity": 5.55, "refractive_index_at_589_nm": 2.49, "birefringence_at_long_wavelengths": 0.002, "birefringence_at_589_nm": 0.003, "abbe_number": 12, "onset_of_direct_absorption_at_1_per_μm_eV": 3.01, "onset_above_band_gap_eV": 0.02, "onset_of_direct_absorption_at_10_per_μm_eV": 3.84, "direct_absorption_at_589_nm_per_μm": 0, "efficiency_of_an_ideal_solar_cell_0.5_μm_thick_by_direct_absorption_percent": 4.4}, "ground_state": {"method": "r²SCAN+rVV10", "program": "dft", "energy_above_hull_meV_per_atom": 27, "magnetic_order": "none"}, "notes_on_the_results": {"notes": ["Every transition is moved up by 0.42 eV, which makes the least direct gap 2.98 eV, as in HSE06. That is also its band gap.", "The transition across r²SCAN+rVV10's least direct gap, at Γ, is allowed: its Kane energy 2|p|²/m is 6.46 eV, as a mean over polarisations. That is summed over the 3 transitions within about 0.03 eV of the lowest.", "Up to 10 eV, the mean ε₂, smoothed by 0.1 eV, has peaks of 7.7 at 4.8 eV and 10 at 6.1 eV.", "Sunlight (AM1.5G) offers 1.9 mA/cm² above the band gap of 2.98 eV, of which a film 500 nm thick on a mirror, with no reflection at its front, absorbs 1.8. With only the radiative loss of a perfect absorber with that gap, a film's efficiency would be 4.4%.", "Spin–orbit coupling, which is left out, narrows the least direct gap by 0.14 eV, and may move the onsets by as much."]}, "run_times": {"this_property": ["HSE06 single point with band energies (12 atoms, 36 k-points, bands at 4 k-points): 20 s on 16 vCPUs (Intel Xeon).", "r²SCAN+rVV10 single point with independent-particle optics (12 atoms, 4×4×4 k-mesh, 164 bands, k·p interpolation between the k-points): 99 s on 4 vCPUs (Intel Xeon).", "r²SCAN+rVV10 single point with independent-particle optics (12 atoms, 4×4×4 k-mesh, 1 k-point for the optics, 50 empty bands): 38 s on 4 vCPUs (Intel Xeon).", "Together these used 14 vCPU-minutes."]}}